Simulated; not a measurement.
{"formula": "Ru2CrGe", "space_group": "Fm-3m", "property": "lattice thermal conductivity", "of": {"temperature_K": 300}, "method": {"name": "the phonons' Boltzmann equation with three-phonon, four-phonon and isotope scattering but none by spins, and wave-like tunnelling between branches, on forces from r²SCAN", "program": "The DFT code, phono3py 4.13 and FourPhonon 1.3, with our own scripts for the force constants", "known_error": "In our test of r²SCAN near 300 K on 44 crystals that are bonded in three dimensions, it lay typically 13% above single crystals' measured values and 50% above polycrystals', and one in ten was off by a factor of 2. None of those was a metal or a magnet, or held hydrogen."}, "notes": ["The conductivity is a mean over directions, for the perfect lattice as it is at 0 K, whether or not that survives to this temperature.", "The force constants were fitted to the forces in 28 randomly displaced supercells, without the long-range forces of Born charges, for which the crystal's gap in r²SCAN is too narrow.", "The strongest bonds set the cubic forces' share, which says little of a loosely held atom.", "The carriers' medians are weighted by the heat that each mode carries, and that of the free path needn't be the product of the other two. These medians follow whichever modes still carry the heat, so more scattering can raise them.", "Branches are counted from the lowest at each wavevector.", "The phonons' mesh has 3,375 wavevectors, and a listed mode's share of the heat is that of all its equivalent wavevectors together. The modes nearest Γ also stand for the longer waves that the mesh misses, so their shares, and those of the lowest frequencies, depend on the mesh.", "Tunnelling between branches is in the conductivity, and is left out of the shares of the heat and of the medians.", "The grains' walls are taken to scatter every phonon.", "The crystal is taken as perfectly ordered, and any mixing of its elements on one kind of site, as in a solid solution, would usually lower the conductivity, and greatly if their masses differ widely.", "The heat capacity and the diffusivity too are the vibrations' alone.", "Wavevectors q are in the reciprocal axes of the conventional cell.", "The remaining notes are on the crystal's structure and ground state.", "r²SCAN can choose the wrong magnetic order, or give one to a crystal that really has none."], "caution": "The crystal's structure or ground state is in some doubt; see the notes after the results.", "values": {"conductivity_W_per_m_K": 26, "isotopically_pure_conductivity_W_per_m_K": 34, "conductivity_in_100_nm_grains_W_per_m_K": 19, "frequency_below_which_heat_is_carried_in_100_nm_grains_cm-1": {"50%": 159, "90%": 219}, "percent_of_heat_by_the_lowest_three_branches_in_100_nm_grains": 54, "lattice_thermal_diffusivity_mm2_per_s": 9.1, "isochoric_heat_capacity_MJ_per_m3_K": 2.86, "heat_carriers": {"median_free_path_nm": 28, "median_speed_km_per_s": 2.4, "median_lifetime_ps": 11, "percent_of_heat_capacity_that_carries_half_the_heat": 7.9}, "frequency_below_which_heat_is_carried_cm-1": {"50%": 144, "90%": 214}, "percent_of_heat_by_frequency_cm-1": {"0 to 25": 3, "25 to 50": 8, "50 to 75": 5, "75 to 100": 9, "100 to 125": 14, "125 to 150": 13, "150 to 175": 15, "175 to 200": 16, "200 to 225": 11, "225 to 250": 3, "over 250": 3}, "percent_of_heat_by_branch": {"1": 18, "2": 17, "3": 26, "4": 9, "5": 10, "6": 7, "7 to 12": 13}, "modes_that_carry_the_most_heat": [{"branch": 3, "at": "q = (2/15, 0, 0)", "equivalent_wavevectors": 6, "frequency_cm-1": 48, "speed_km_per_s": 6.2, "lifetime_ps": 59, "percent_of_heat": 2.1}, {"branch": 3, "at": "q = (1/15, 1/15, 1/15)", "equivalent_wavevectors": 8, "frequency_cm-1": 43, "speed_km_per_s": 6.6, "lifetime_ps": 37, "percent_of_heat": 2.0}, {"branch": 3, "at": "q = (1/5, 1/15, 1/15)", "equivalent_wavevectors": 24, "frequency_cm-1": 79, "speed_km_per_s": 6.1, "lifetime_ps": 16, "percent_of_heat": 1.7}, {"branch": 1, "at": "q = (1/15, 1/15, 1/15)", "equivalent_wavevectors": 8, "frequency_cm-1": 24, "speed_km_per_s": 3.6, "lifetime_ps": 80, "percent_of_heat": 1.4}, {"branch": 2, "at": "q = (1/15, 1/15, 1/15)", "equivalent_wavevectors": 8, "frequency_cm-1": 24, "speed_km_per_s": 3.6, "lifetime_ps": 80, "percent_of_heat": 1.4}, {"branch": 3, "at": "q = (1/3, 1/5, 1/15)", "equivalent_wavevectors": 48, "frequency_cm-1": 135, "speed_km_per_s": 5.2, "lifetime_ps": 10, "percent_of_heat": 1.3}, {"branch": 3, "at": "q = (2/15, 2/15, 0)", "equivalent_wavevectors": 12, "frequency_cm-1": 69, "speed_km_per_s": 6.3, "lifetime_ps": 21, "percent_of_heat": 1.3}, {"branch": 3, "at": "q = (4/15, 2/15, 0)", "equivalent_wavevectors": 24, "frequency_cm-1": 105, "speed_km_per_s": 5.8, "lifetime_ps": 16, "percent_of_heat": 1.3}], "heat_capacity_weighted_anharmonic_linewidth_percent_of_frequency": 0.29, "cubic_forces_at_classical_thermal_displacements_percent_of_harmonic": 11, "four_phonon_percent_of_heat_carrying_phonons_scattering": 9, "tunnelling_percent_of_conductivity": 1}, "structure": {"cell": {"a": 5.964}, "sites": [["Ru", "8c", 0.25, 0.25, 0.25], ["Cr", "4a", 0, 0, 0], ["Ge", "4b", 0.5, 0.5, 0.5]], "relaxed_in": "r²SCAN", "starting_structure": "a calculated one from the Materials Project"}, "ground_state": {"method": "r²SCAN", "program": "dft", "energy_above_hull_meV_per_atom": 0, "magnetic_order": "antiferromagnetic"}, "notes_on_the_results": {"notes": ["The forces are those of the antiferromagnetic state that was calculated, at 0 K. Its spins then have less symmetry than the crystal, so the fit averages the force constants over their domains, and misses the harmonic forces by 2.4%. Heat that the spins carry is left out, and so is their scattering of phonons. That scattering would lower the lattice's part, above all where the spins are disordered. In our test at 300 K, MnF₂, MnO and MnTe, and NiO and Fe₂O₃ with a U, came out at 0.7 to 1.4 times their measured conductivities, but Cr₂O₃ at 3.4 times.", "The conductivity would be 13% higher without four-phonon scattering, and 2% lower in the relaxation-time approximation.", "Our own correction for the longest sound waves, which phono3py's mesh samples poorly, gives 4% of the conductivity.", "By the fitted force constants, the lowest optical mode at Γ is 219 cm⁻¹, with 77% of its kinetic energy on Ge and 20% on Ru; and the lowest mode of the waves that double the cell, at X, is 136 cm⁻¹, moving the atoms mostly across the wavevector, with 48% of its kinetic energy on Ru and 44% on Ge. A mode can be low because its atoms are heavy, so these shares needn't show which atom is held most loosely.", "A separate calculation of its harmonic spectrum, by frozen waves, found no imaginary mode at its own wavevectors.", "The remaining notes are on the crystal's structure and ground state.", "Calculated moments can open a gap as narrow as this crystal's in one that is really a metal, as r²SCAN's do in TaSe₂, though a real gap may also be wider."]}, "run_times": {"this_property": ["Drawing of randomly displaced supercells: 1 s on 4 vCPUs (Intel Xeon).", "r²SCAN single point, 32 runs (spin-polarised): from 75 s (48 atoms, 32 k-points) to 4.5 min (80 atoms, 60 k-points) on 16 vCPUs (AMD EPYC), summing to 71 min.", "phono3py and FourPhonon, phonon Boltzmann transport with three-phonon scattering and randomly sampled four-phonon processes, after a fit of force constants to given forces (4 atoms, 3,375 three-phonon q-points): 91 s on 16 vCPUs (AMD EPYC).", "Together these used 19 vCPU-hours."]}}